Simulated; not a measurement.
{"series": "Be on B in BP", "what_changes": "the dopant's concentration, and with it the shape of its ordered array", "about": "These values are gathered from the members' own records, and the series may have further members that aren't given here. A pair of members is compared in the methods that have both. The methods disagree on it if two put it in opposite orders, each by more than any stated margin, and it's otherwise too close to tell if one is within that margin. Signs are counted likewise. A percentage is null where the mean size is within the margin. Agreement between methods doesn't show that they're right.", "quantities": [{"quantity": "free electrons for each dopant, with holes negative", "methods_and_checks": ["Plane-wave PAW calculations in VASP 6.6.1 (our patched build) of ordered supercells with the undoped lattice, on r²SCAN's structures (with rVV10 in a layered host), with no spin–orbit coupling. Our own script unfolds their bands onto the host's."], "members": [{"member": "1.56% of the B sites (6.7×10²⁰ cm⁻³)", "HSE06": -1.0, "r²SCAN": -1.0, "TASK": -1.0, "LAK": -1.0}, {"member": "3.12% of the B sites (1.3×10²¹ cm⁻³)", "HSE06": -1.0, "r²SCAN": -1.0, "TASK": -1.0, "LAK": -1.0}, {"member": "6.25% of the B sites (2.7×10²¹ cm⁻³)", "note": "In HSE06, r²SCAN, TASK and LAK its effect on the Fermi level is uncertain.", "HSE06": -1.0, "r²SCAN": -1.0, "TASK": -1.0, "LAK": -1.0}], "agreement": {"margin": 0.15, "all methods": {"on_each_member's_sign": {"agree": 3, "disagree": 0}, "on_each_pair's_order": {"agree": 0, "disagree": 0, "too_close_to_tell": 3}}, "r²SCAN against HSE06": {"on_each_member's_sign": {"agree": 3, "disagree": 0}, "on_each_pair's_order": {"agree": 0, "disagree": 0, "too_close_to_tell": 3}, "mean_difference": 0.0, "mean_absolute_difference_as_percent_of_the_mean_size": 0.0, "mean_absolute_difference_in_changes_between_members_as_percent_of_their_mean_size": null}, "TASK against HSE06": {"on_each_member's_sign": {"agree": 3, "disagree": 0}, "on_each_pair's_order": {"agree": 0, "disagree": 0, "too_close_to_tell": 3}, "mean_difference": 0.0, "mean_absolute_difference_as_percent_of_the_mean_size": 0.0, "mean_absolute_difference_in_changes_between_members_as_percent_of_their_mean_size": null}, "LAK against HSE06": {"on_each_member's_sign": {"agree": 3, "disagree": 0}, "on_each_pair's_order": {"agree": 0, "disagree": 0, "too_close_to_tell": 3}, "mean_difference": 0.0, "mean_absolute_difference_as_percent_of_the_mean_size": 0.0, "mean_absolute_difference_in_changes_between_members_as_percent_of_their_mean_size": null}}}, {"quantity": "the change in the gap between the host's band edges, at the undoped lattice, in eV", "methods_and_checks": ["Plane-wave PAW calculations in VASP 6.6.1 (our patched build) of ordered supercells with the undoped lattice, on r²SCAN's structures (with rVV10 in a layered host), with no spin–orbit coupling. Our own script unfolds their bands onto the host's. None of these functionals has the carriers' dynamical screening, which narrows a real doped crystal's gap, and only the hybrid has part of their exchange. The gap's narrowing by carriers missed our check: for Si in β-Ga₂O₃ and Zn in GaAs, HSE06 gave only about 12% of that inferred from measurements, and the meta-GGAs about 5%. For 11 isovalent dopants in tetrahedral hosts and In₂O₃, HSE06's change of gap, with the lattice free, always had the measured sign, and a median error of 0.02 eV, or 18% (15 to 34% in the meta-GGAs). It missed our check on the differences between one host's dopants. The array's shape matters. For 147 dopants in two shapes of cell, scaled to one concentration, r²SCAN's change of gap differed by a median of 0.012 eV (28% of it), and for one in ten by over 0.04 eV, or more than its own size. The edges are the host's own, at Γ and at 0.82 of the way from Γ to X, and each is the mean of any states that the dopant splits, at one k-point of the cell. Its own states, a split-off one or another valley may lie further into the gap."], "members": [{"member": "1.56% of the B sites (6.7×10²⁰ cm⁻³)", "HSE06": -0.091, "r²SCAN": -0.062, "TASK": -0.06, "LAK": -0.069}, {"member": "3.12% of the B sites (1.3×10²¹ cm⁻³)", "HSE06": -0.11, "r²SCAN": -0.069, "TASK": -0.068, "LAK": -0.077}, {"member": "6.25% of the B sites (2.7×10²¹ cm⁻³)", "note": "In HSE06, r²SCAN, TASK and LAK its effect on the Fermi level is uncertain.", "HSE06": -0.186, "r²SCAN": -0.09, "TASK": -0.091, "LAK": -0.102}], "agreement": {"margin": 0.01, "all methods": {"on_each_member's_sign": {"agree": 3, "disagree": 0}, "on_each_pair's_order": {"agree": 2, "disagree": 0, "too_close_to_tell": 1}}, "r²SCAN against HSE06": {"on_each_member's_sign": {"agree": 3, "disagree": 0}, "on_each_pair's_order": {"agree": 2, "disagree": 0, "too_close_to_tell": 1}, "mean_difference": 0.0553, "mean_absolute_difference_as_percent_of_the_mean_size": 42.9, "mean_absolute_difference_in_changes_between_members_as_percent_of_their_mean_size": 70.5}, "TASK against HSE06": {"on_each_member's_sign": {"agree": 3, "disagree": 0}, "on_each_pair's_order": {"agree": 2, "disagree": 0, "too_close_to_tell": 1}, "mean_difference": 0.056, "mean_absolute_difference_as_percent_of_the_mean_size": 43.4, "mean_absolute_difference_in_changes_between_members_as_percent_of_their_mean_size": 67.4}, "LAK against HSE06": {"on_each_member's_sign": {"agree": 3, "disagree": 0}, "on_each_pair's_order": {"agree": 2, "disagree": 0, "too_close_to_tell": 1}, "mean_difference": 0.0463, "mean_absolute_difference_as_percent_of_the_mean_size": 35.9, "mean_absolute_difference_in_changes_between_members_as_percent_of_their_mean_size": 65.3}}}, {"quantity": "the change in the gap once the lattice is free, in eV", "methods_and_checks": ["Plane-wave PAW calculations in VASP 6.6.1 (our patched build) of ordered supercells with the undoped lattice, on r²SCAN's structures (with rVV10 in a layered host), with no spin–orbit coupling. Our own script unfolds their bands onto the host's. None of these functionals has the carriers' dynamical screening, which narrows a real doped crystal's gap, and only the hybrid has part of their exchange. The gap's narrowing by carriers missed our check: for Si in β-Ga₂O₃ and Zn in GaAs, HSE06 gave only about 12% of that inferred from measurements, and the meta-GGAs about 5%. For 11 isovalent dopants in tetrahedral hosts and In₂O₃, HSE06's change of gap, with the lattice free, always had the measured sign, and a median error of 0.02 eV, or 18% (15 to 34% in the meta-GGAs). It missed our check on the differences between one host's dopants. The array's shape matters. For 147 dopants in two shapes of cell, scaled to one concentration, r²SCAN's change of gap differed by a median of 0.012 eV (28% of it), and for one in ten by over 0.04 eV, or more than its own size. The edges are the host's own, at Γ and at 0.82 of the way from Γ to X, and each is the mean of any states that the dopant splits, at one k-point of the cell. Its own states, a split-off one or another valley may lie further into the gap. To that is added the undoped host's change of gap, in r²SCAN, under the strain that would free the doped cell."], "members": [{"member": "1.56% of the B sites (6.7×10²⁰ cm⁻³)", "HSE06": -0.085, "r²SCAN": -0.056, "TASK": -0.055, "LAK": -0.063}, {"member": "3.12% of the B sites (1.3×10²¹ cm⁻³)", "HSE06": -0.099, "r²SCAN": -0.058, "TASK": -0.057, "LAK": -0.067}, {"member": "6.25% of the B sites (2.7×10²¹ cm⁻³)", "note": "In HSE06, r²SCAN, TASK and LAK its effect on the Fermi level is uncertain.", "HSE06": -0.165, "r²SCAN": -0.07, "TASK": -0.071, "LAK": -0.081}], "agreement": {"margin": 0.01, "all methods": {"on_each_member's_sign": {"agree": 3, "disagree": 0}, "on_each_pair's_order": {"agree": 2, "disagree": 0, "too_close_to_tell": 1}}, "r²SCAN against HSE06": {"on_each_member's_sign": {"agree": 3, "disagree": 0}, "on_each_pair's_order": {"agree": 2, "disagree": 0, "too_close_to_tell": 1}, "mean_difference": 0.055, "mean_absolute_difference_as_percent_of_the_mean_size": 47.3, "mean_absolute_difference_in_changes_between_members_as_percent_of_their_mean_size": 82.5}, "TASK against HSE06": {"on_each_member's_sign": {"agree": 3, "disagree": 0}, "on_each_pair's_order": {"agree": 2, "disagree": 0, "too_close_to_tell": 1}, "mean_difference": 0.0553, "mean_absolute_difference_as_percent_of_the_mean_size": 47.6, "mean_absolute_difference_in_changes_between_members_as_percent_of_their_mean_size": 80.0}, "LAK against HSE06": {"on_each_member's_sign": {"agree": 3, "disagree": 0}, "on_each_pair's_order": {"agree": 2, "disagree": 0, "too_close_to_tell": 1}, "mean_difference": 0.046, "mean_absolute_difference_as_percent_of_the_mean_size": 39.5, "mean_absolute_difference_in_changes_between_members_as_percent_of_their_mean_size": 77.5}}}, {"quantity": "the Fermi level's depth into the valence band, in eV", "methods_and_checks": ["Plane-wave PAW calculations in VASP 6.6.1 (our patched build) of ordered supercells with the undoped lattice, on r²SCAN's structures (with rVV10 in a layered host), with no spin–orbit coupling. Our own script unfolds their bands onto the host's. The rise of the absorption edge, or of the Fermi level over the valence edge, missed our check: for 10 donors in oxides and GaN, HSE06's was always above the measured one, by a median of 0.24 eV, or 82%, and the meta-GGAs' by 0.23 to 0.29 eV. It had the right order in 39 of the 41 pairs of one lab's samples that differ by over 0.05 eV. Between two shapes of cell, for 120 donors and acceptors in r²SCAN, the dopant's effect on the Fermi level differed by a median of 0.006 eV (2% of its depth), and for one in ten by over 0.04 eV (9%). Its effect on the mass differed by under 4% of the mass for nine in ten."], "members": [{"member": "1.56% of the B sites (6.7×10²⁰ cm⁻³)", "HSE06": 0.226, "r²SCAN": 0.221, "TASK": 0.252, "LAK": 0.221}, {"member": "3.12% of the B sites (1.3×10²¹ cm⁻³)", "HSE06": 0.347, "r²SCAN": 0.34, "TASK": 0.387, "LAK": 0.341}, {"member": "6.25% of the B sites (2.7×10²¹ cm⁻³)", "note": "In HSE06, r²SCAN, TASK and LAK its effect on the Fermi level is uncertain.", "HSE06": 0.526, "r²SCAN": 0.505, "TASK": 0.573, "LAK": 0.505}], "agreement": {"margin": 0.03, "all methods": {"on_each_member's_sign": {"agree": 3, "disagree": 0}, "on_each_pair's_order": {"agree": 3, "disagree": 0}}, "r²SCAN against HSE06": {"on_each_member's_sign": {"agree": 3, "disagree": 0}, "on_each_pair's_order": {"agree": 3, "disagree": 0}, "mean_difference": -0.011, "mean_absolute_difference_as_percent_of_the_mean_size": 3.0, "mean_absolute_difference_in_changes_between_members_as_percent_of_their_mean_size": 5.3}, "TASK against HSE06": {"on_each_member's_sign": {"agree": 3, "disagree": 0}, "on_each_pair's_order": {"agree": 3, "disagree": 0}, "mean_difference": 0.0377, "mean_absolute_difference_as_percent_of_the_mean_size": 10.3, "mean_absolute_difference_in_changes_between_members_as_percent_of_their_mean_size": 7.0}, "LAK against HSE06": {"on_each_member's_sign": {"agree": 3, "disagree": 0}, "on_each_pair's_order": {"agree": 3, "disagree": 0}, "mean_difference": -0.0107, "mean_absolute_difference_as_percent_of_the_mean_size": 2.9, "mean_absolute_difference_in_changes_between_members_as_percent_of_their_mean_size": 5.3}}}, {"quantity": "the holes' optical mass, in free electron masses", "methods_and_checks": ["Plane-wave PAW calculations in VASP 6.6.1 (our patched build) of ordered supercells with the undoped lattice, on r²SCAN's structures (with rVV10 in a layered host), with no spin–orbit coupling. Our own script unfolds their bands onto the host's. The masses missed our check against measured plasma energies: for 10 pairs of host and dopant, HSE06's median error was 32%, and the meta-GGAs' 19 to 34%. In HSE06, Mo in In₂O₃ got no mass, and counts as a miss. P in Ge was within 1%, Sn in In₂O₃ about 10% too light, C in GaAs 45% too heavy, and Nb in SrTiO₃ 65% too light. Two labs' masses for Al in ZnO themselves differ by a factor of 1.8. Between two shapes of cell, for 120 donors and acceptors in r²SCAN, the dopant's effect on the Fermi level differed by a median of 0.006 eV (2% of its depth), and for one in ten by over 0.04 eV (9%). Its effect on the mass differed by under 4% of the mass for nine in ten."], "members": [{"member": "1.56% of the B sites (6.7×10²⁰ cm⁻³)", "HSE06": 0.403, "r²SCAN": 0.403, "TASK": 0.359, "LAK": 0.409}, {"member": "3.12% of the B sites (1.3×10²¹ cm⁻³)", "HSE06": 0.414, "r²SCAN": 0.42, "TASK": 0.377, "LAK": 0.425}, {"member": "6.25% of the B sites (2.7×10²¹ cm⁻³)", "note": "In HSE06, r²SCAN, TASK and LAK its effect on the Fermi level is uncertain.", "HSE06": 0.436, "r²SCAN": 0.451, "TASK": 0.408, "LAK": 0.455}], "agreement": {"margin": 0.03, "all methods": {"on_each_member's_sign": {"agree": 3, "disagree": 0}, "on_each_pair's_order": {"agree": 1, "disagree": 0, "too_close_to_tell": 2}}, "r²SCAN against HSE06": {"on_each_member's_sign": {"agree": 3, "disagree": 0}, "on_each_pair's_order": {"agree": 1, "disagree": 0, "too_close_to_tell": 2}, "mean_difference": 0.007, "mean_absolute_difference_as_percent_of_the_mean_size": 1.7, "mean_absolute_difference_in_changes_between_members_as_percent_of_their_mean_size": null}, "TASK against HSE06": {"on_each_member's_sign": {"agree": 3, "disagree": 0}, "on_each_pair's_order": {"agree": 1, "disagree": 0, "too_close_to_tell": 2}, "mean_difference": -0.0363, "mean_absolute_difference_as_percent_of_the_mean_size": 8.7, "mean_absolute_difference_in_changes_between_members_as_percent_of_their_mean_size": null}, "LAK against HSE06": {"on_each_member's_sign": {"agree": 3, "disagree": 0}, "on_each_pair's_order": {"agree": 1, "disagree": 0, "too_close_to_tell": 2}, "mean_difference": 0.012, "mean_absolute_difference_as_percent_of_the_mean_size": 2.9, "mean_absolute_difference_in_changes_between_members_as_percent_of_their_mean_size": null}}}, {"quantity": "the holes' optical mass over that of the undoped host's rigid bands with as many, less one, in %", "methods_and_checks": ["Plane-wave PAW calculations in VASP 6.6.1 (our patched build) of ordered supercells with the undoped lattice, on r²SCAN's structures (with rVV10 in a layered host), with no spin–orbit coupling. Our own script unfolds their bands onto the host's. Between two shapes of cell, for 120 donors and acceptors in r²SCAN, the dopant's effect on the Fermi level differed by a median of 0.006 eV (2% of its depth), and for one in ten by over 0.04 eV (9%). Its effect on the mass differed by under 4% of the mass for nine in ten."], "members": [{"member": "1.56% of the B sites (6.7×10²⁰ cm⁻³)", "HSE06": 3.0, "r²SCAN": 4.0, "TASK": 3.0, "LAK": 4.0}, {"member": "3.12% of the B sites (1.3×10²¹ cm⁻³)", "HSE06": 1.0, "r²SCAN": 2.0, "TASK": 2.0, "LAK": 2.0}, {"member": "6.25% of the B sites (2.7×10²¹ cm⁻³)", "note": "In HSE06, r²SCAN, TASK and LAK its effect on the Fermi level is uncertain.", "HSE06": 0.0, "r²SCAN": 2.0, "TASK": 2.0, "LAK": 2.0}], "agreement": {"margin": 8.0, "all methods": {"on_each_member's_sign": {"agree": 0, "disagree": 0, "too_close_to_tell": 3}, "on_each_pair's_order": {"agree": 0, "disagree": 0, "too_close_to_tell": 3}}, "r²SCAN against HSE06": {"on_each_member's_sign": {"agree": 0, "disagree": 0, "too_close_to_tell": 3}, "on_each_pair's_order": {"agree": 0, "disagree": 0, "too_close_to_tell": 3}, "mean_difference": 1.33, "mean_absolute_difference_as_percent_of_the_mean_size": null, "mean_absolute_difference_in_changes_between_members_as_percent_of_their_mean_size": null}, "TASK against HSE06": {"on_each_member's_sign": {"agree": 0, "disagree": 0, "too_close_to_tell": 3}, "on_each_pair's_order": {"agree": 0, "disagree": 0, "too_close_to_tell": 3}, "mean_difference": 1.0, "mean_absolute_difference_as_percent_of_the_mean_size": null, "mean_absolute_difference_in_changes_between_members_as_percent_of_their_mean_size": null}, "LAK against HSE06": {"on_each_member's_sign": {"agree": 0, "disagree": 0, "too_close_to_tell": 3}, "on_each_pair's_order": {"agree": 0, "disagree": 0, "too_close_to_tell": 3}, "mean_difference": 1.33, "mean_absolute_difference_as_percent_of_the_mean_size": null, "mean_absolute_difference_in_changes_between_members_as_percent_of_their_mean_size": null}}}, {"quantity": "the lattice's mean linear strain over the dopants' density, in Å³", "methods_and_checks": ["r²SCAN in VASP 6.6.1 (our patched build): the stress of an ordered supercell, relaxed at the undoped lattice, over the host's stiffness. Against measured lattices, for 17 dopants in Si, Ge, diamond, GaAs, GaSb and two oxides, the median error in the strain over the dopants' density was 0.25 Å³, or 9%, with every sign right, which passed our check. In those oxides, Nb's in SrTiO₃ was 1% too large, and Sn's in In₂O₃ 37% too small. It has no layered host."], "members": [{"member": "1.56% of the B sites (6.7×10²⁰ cm⁻³)", "r²SCAN": 1.9}, {"member": "3.12% of the B sites (1.3×10²¹ cm⁻³)", "r²SCAN": 1.88}, {"member": "6.25% of the B sites (2.7×10²¹ cm⁻³)", "note": "In HSE06, r²SCAN, TASK and LAK its effect on the Fermi level is uncertain.", "r²SCAN": 1.87}]}]}